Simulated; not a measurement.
{"material": "amorphous SiO₂/largely crystalline HfO₂ with an oxide layer of 75% Mg and 25% Sr", "family": "dipole layers between amorphous silica and largely crystalline hafnia", "design": {"dopant": "Sr", "codopant": "Mg", "share": 75}, "added_cations_1e14_per_cm2": {"Mg": 5.44, "Sr": 1.81}, "method": "Learned potentials made this structure. NEP89 quenched the two films, and PET-MAD relaxed them, and then, with every mass set to 25 u, melted the middle of the stack at 5000 K, held it at 3200 K for 4.5 ps, cooled it to 1400 K in 9 ps and then to 100 K, and relaxed it. r²SCAN at 500 eV (PAW, Γ point, dipole correction) then relaxed it for up to 12 steps, towards 0.12 eV/Å. Atoms tagged 0 stayed where the potentials put them, and those tagged 2 moved as one body. The undoped stacks' and crystalline oxides' values were calculated beforehand in the DFT code, with the same PAW files. A threshold shift is the vacuum step of a blank, which is the same stack with a layer of HfO₂, less this stack's.", "check_against_measurements": "This method missed its check: for six elements, differences between mean shifts were 0.32 V off, where 0.25 was allowed and predicting no change gives 0.44. That supports a large change's direction, and not its size. The other quantities are unchecked. Measured with Sr alone, in other stacks: the most negative of five caps of unknown dose (Kirsch et al., Applied Physics Letters, 2008), whose shifts were 0.25 to 0.6 V in size (Sivasubramani et al., VLSI Symposium 2007).", "limits": "There is no silicon channel, gate metal or fixed charge, and the layer was put at the interface by hand. The potentials have no explicit long-range electrostatics. PET-MAD's energies favour large dipoles more than r²SCAN's do, so it probably exaggerates differences between layers. The slab's free faces can set its gap. The melt's height is fixed by an assumed volume for each oxide, which the added thickness mostly repeats.", "note": "This is one small glass. Its step scatters from glass to glass by 0.6 to 1.2 V, depending on the layer, so only the mean of many is a prediction. A state's shares are as the DFT code divides it among the atoms, and another division would give other shares.", "zero_of_the_shifts": "The blank only adds HfO₂ to HfO₂, which should shift nothing, yet its vacuum step lies 0.26 ± 0.05 V from that of the stack with no layer, for an unknown cause. So the zero of these shifts is unsure by about that much, and those from the blank were mostly more negative than the measured ones.", "threshold_shift_of_all_cells_V": {"mean": -0.595, "standard_error": 0.08, "cells": 128, "mean_from_the_stack_with_no_layer": -0.33}, "r2SCAN": {"vacuum_step_hafnia_less_silica_eV": -1.342, "slab_gap_eV": 3.95, "highest_filled_state_shares": {"Si": 0.05, "O": 0.94, "Hf": 0.0, "Mg": 0.0, "Sr": 0.01}, "lowest_empty_state_shares": {"Si": 0.0, "O": 0.4, "Hf": 0.6, "Mg": 0.0, "Sr": 0.0}, "threshold_shift_V": 0.102, "largest_force_left_eV_per_angstrom": 0.356, "dopants": {"Mg": {"effective_coordination_number": 3.91, "oxygen_bond_angstrom": 2.014, "share_of_its_oxygens_on_Si": 0.7, "share_of_its_oxygens_on_Hf": 0.45}, "Sr": {"effective_coordination_number": 6.41, "oxygen_bond_angstrom": 2.554, "share_of_its_oxygens_on_Si": 0.64, "share_of_its_oxygens_on_Hf": 0.5}}, "Si_O_Si_bridges": 38, "oxygens_on_one_Si": 20, "O_O_bonds": 0}, "structure_from_the_learned_potentials": {"cell_angstrom": [10.5, 10.5, 28.0], "elements": "Si Si O O O O Si Si O Si Si Si O O Si O O O O O Si Si Si O Si Si O O Si Si O Si O O O O O Si Si O O O O O O O O O O O Si O Si O O O Si O O O Si O O O O O O O O Si Si O O O O O Hf Hf Hf O O O Hf O O O O O Hf O Hf O Hf O O O O Hf O O Hf O Hf Hf Hf O O Hf Hf O Hf O O O O O Hf O O O O O Hf Hf Hf O Hf O Hf O O O O O O Hf O O O O O Hf O Hf O O O Mg Sr Mg Mg Mg O O O O Mg O Mg Sr", "tags": "1110111010001000001010101001111100010000111001100100101001011110011001011121111112121222212121211222122211121122221211122121211222111122222211211111111111111111", "positions_angstrom": [[8.585, 0.404, 11.771], [7.986, 1.159, 9.004], [1.484, 5.761, 9.38], [2.651, 1.291, 7.043], [3.496, 7.606, 13.255], [7.009, 0.668, 12.15], [4.393, 8.346, 12.119], [8.625, 1.405, 5.933], [8.53, 5.939, 15.709], [2.862, 2.906, 6.973], [1.826, 6.92, 8.326], [10.411, 3.842, 5.883], [5.506, 4.646, 9.731], [6.499, 3.457, 7.206], [7.624, 4.631, 7.25], [4.256, 3.054, 6.052], [7.015, 5.874, 6.427], [8.949, 10.359, 5.511], [5.764, 7.494, 11.983], [7.37, 8.236, 5.385], [1.992, 0.17, 15.647], [3.783, 0.12, 7.08], [1.664, 4.982, 10.78], [3.461, 9.398, 6.049], [5.791, 0.354, 13.209], [7.291, 8.768, 8.591], [8.755, 1.414, 7.576], [0.167, 6.213, 14.508], [7.719, 4.72, 13.005], [7.043, 4.044, 9.912], [6.373, 4.277, 13.758], [4.063, 3.689, 9.835], [2.096, 7.242, 5.18], [6.136, 8.044, 7.701], [7.091, 1.838, 5.447], [3.288, 4.774, 10.757], [9.135, 4.276, 6.796], [0.604, 6.722, 5.667], [6.324, 7.329, 6.237], [3.176, 3.6, 8.432], [1.138, 3.809, 14.086], [8.897, 9.338, 12.054], [7.202, 2.484, 9.558], [7.843, 4.937, 8.814], [9.776, 2.42, 5.301], [7.27, 7.856, 9.904], [1.684, 8.364, 9.032], [1.421, 3.504, 6.466], [3.222, 7.095, 7.503], [9.112, 8.448, 14.638], [3.409, 7.758, 6.024], [8.639, 8.682, 7.632], [9.165, 6.885, 14.505], [4.869, 7.239, 5.516], [3.878, 8.211, 10.517], [10.0, 7.893, 5.402], [8.78, 8.806, 5.983], [2.194, 10.28, 10.785], [7.026, 10.352, 8.839], [4.335, 2.313, 10.505], [4.999, 3.423, 14.079], [8.975, 3.909, 13.653], [0.91, 3.591, 11.065], [5.224, 0.85, 6.856], [3.758, 9.966, 8.541], [9.619, 1.181, 12.747], [4.676, 3.46, 15.66], [0.204, 5.249, 5.047], [0.657, 6.54, 7.284], [2.812, 9.323, 9.728], [5.748, 2.313, 6.334], [8.964, 0.818, 10.239], [5.118, 1.866, 13.515], [4.029, 2.359, 18.333], [7.982, 2.461, 22.948], [6.404, 2.456, 19.354], [7.465, 6.204, 17.499], [5.261, 4.142, 18.816], [5.076, 8.003, 18.785], [2.955, 9.407, 15.988], [3.917, 9.768, 18.591], [2.732, 5.965, 22.942], [10.134, 7.503, 18.83], [10.423, 2.464, 22.891], [8.968, 0.632, 17.513], [7.984, 5.959, 22.943], [2.725, 9.464, 22.945], [10.377, 7.716, 20.934], [9.128, 7.713, 22.521], [9.118, 2.506, 19.248], [6.541, 9.46, 21.421], [1.223, 0.368, 17.122], [9.129, 0.71, 22.523], [6.342, 1.016, 17.193], [7.654, 4.207, 21.131], [3.686, 4.814, 17.849], [5.923, 7.541, 16.993], [3.875, 0.712, 22.521], [5.128, 0.711, 20.936], [7.657, 0.708, 21.135], [3.088, 3.049, 16.745], [5.128, 7.71, 20.934], [3.876, 7.714, 22.518], [3.878, 4.213, 22.522], [0.007, 0.799, 18.724], [6.367, 9.516, 19.313], [2.883, 6.343, 15.491], [1.292, 5.966, 21.415], [10.187, 4.366, 15.309], [6.119, 6.056, 19.228], [6.542, 5.96, 21.42], [7.656, 7.712, 21.133], [5.128, 4.211, 20.938], [10.379, 0.712, 20.935], [0.719, 9.407, 19.281], [10.424, 5.965, 22.888], [2.332, 5.575, 13.684], [1.223, 4.283, 16.889], [6.765, 4.214, 17.476], [2.406, 7.716, 21.126], [2.407, 0.715, 21.129], [3.25, 7.425, 18.371], [6.541, 2.458, 21.421], [7.809, 2.315, 17.737], [1.289, 9.465, 21.416], [1.168, 2.469, 19.187], [5.205, 0.707, 18.784], [10.42, 9.465, 22.89], [1.292, 2.464, 21.418], [2.73, 2.464, 22.946], [8.217, 6.34, 13.166], [1.412, 6.004, 12.014], [8.456, 7.944, 17.933], [3.764, 4.215, 13.385], [5.166, 9.46, 22.888], [9.129, 4.209, 22.518], [5.172, 2.46, 22.895], [5.174, 5.964, 22.894], [7.977, 9.461, 22.953], [2.406, 4.214, 21.131], [1.041, 5.831, 19.232], [10.37, 4.038, 18.747], [10.378, 4.21, 20.932], [2.187, 6.15, 17.374], [4.596, 9.972, 12.415], [9.337, 3.416, 16.86], [2.786, 1.581, 15.497], [3.926, 8.048, 15.126], [7.519, 9.549, 16.327], [10.114, 9.804, 13.567], [5.475, 6.89, 10.05], [2.198, 9.154, 17.853], [6.153, 9.951, 14.45], [1.182, 10.462, 14.305], [0.8, 7.617, 17.258], [9.051, 5.632, 18.684], [7.657, 7.901, 11.836], [7.591, 4.431, 11.403], [10.368, 2.981, 12.549], [2.829, 1.504, 12.139]]}, "structure_after_r2SCAN": {"cell_angstrom": [10.5, 10.5, 28.0], "elements": "Si Si O O O O Si Si O Si Si Si O O Si O O O O O Si Si Si O Si Si O O Si Si O Si O O O O O Si Si O O O O O O O O O O O Si O Si O O O Si O O O Si O O O O O O O O Si Si O O O O O Hf Hf Hf O O O Hf O O O O O Hf O Hf O Hf O O O O Hf O O Hf O Hf Hf Hf O O Hf Hf O Hf O O O O O Hf O O O O O Hf Hf Hf O Hf O Hf O O O O O O Hf O O O O O Hf O Hf O O O Mg Sr Mg Mg Mg O O O O Mg O Mg Sr", "tags": "1110111010001000001010101001111100010000111001100100101001011110011001011121111112121222212121211222122211121122221211122121211222111122222211211111111111111111", "positions_angstrom": [[8.981, 0.016, 11.601], [8.047, 1.108, 9.006], [1.726, 5.706, 9.312], [2.651, 1.291, 7.043], [3.75, 7.302, 12.992], [7.427, 0.164, 12.089], [4.668, 8.154, 11.96], [8.625, 1.405, 5.933], [9.23, 5.509, 15.409], [2.862, 2.906, 6.973], [1.826, 6.92, 8.326], [10.411, 3.842, 5.883], [5.491, 4.547, 9.774], [6.499, 3.457, 7.206], [7.624, 4.631, 7.25], [4.256, 3.054, 6.052], [7.015, 5.874, 6.427], [8.949, 10.359, 5.511], [6.018, 7.266, 11.853], [7.37, 8.236, 5.385], [2.689, -0.178, 15.3], [3.783, 0.12, 7.08], [1.572, 4.867, 10.66], [3.461, 9.398, 6.049], [6.229, -0.054, 13.181], [7.291, 8.768, 8.591], [8.755, 1.414, 7.576], [0.859, 5.724, 14.31], [8.102, 4.44, 12.935], [7.068, 3.975, 9.904], [6.875, 3.998, 13.888], [4.06, 3.536, 9.846], [2.096, 7.242, 5.18], [6.136, 8.044, 7.701], [7.091, 1.838, 5.447], [3.173, 4.424, 10.931], [9.135, 4.276, 6.796], [0.604, 6.722, 5.667], [6.324, 7.329, 6.237], [3.176, 3.6, 8.432], [1.607, 3.29, 13.521], [9.371, 8.953, 11.705], [7.282, 2.424, 9.577], [7.843, 4.937, 8.814], [9.776, 2.42, 5.301], [7.39, 7.804, 9.84], [1.728, 8.331, 9.107], [1.421, 3.504, 6.466], [3.222, 7.095, 7.503], [9.924, 8.032, 14.255], [3.409, 7.758, 6.024], [8.639, 8.682, 7.632], [9.874, 6.463, 14.216], [4.869, 7.239, 5.516], [4.112, 8.118, 10.378], [10.0, 7.893, 5.402], [8.78, 8.806, 5.983], [2.383, 10.068, 10.976], [7.026, 10.352, 8.839], [4.415, 2.126, 10.379], [5.516, 3.061, 14.118], [9.393, 3.547, 13.363], [0.617, 3.619, 10.645], [5.224, 0.85, 6.856], [3.758, 9.966, 8.541], [10.082, 0.758, 12.52], [5.105, 3.056, 15.676], [0.204, 5.249, 5.047], [0.657, 6.54, 7.284], [2.93, 9.239, 9.766], [5.748, 2.313, 6.334], [9.131, 0.677, 10.113], [5.774, 1.512, 13.53], [4.774, 1.77, 18.139], [8.778, 1.98, 22.577], [7.19, 1.964, 18.991], [8.207, 5.709, 17.182], [5.945, 3.601, 18.411], [5.861, 7.495, 18.428], [3.579, 9.012, 15.62], [4.699, 9.256, 18.26], [3.528, 5.485, 22.571], [10.912, 7.036, 18.461], [11.219, 1.983, 22.52], [9.79, 0.15, 17.163], [8.78, 5.479, 22.572], [3.521, 8.984, 22.575], [11.173, 7.236, 20.563], [9.924, 7.232, 22.15], [9.918, 2.023, 18.905], [7.337, 8.98, 21.05], [2.175, 0.245, 16.862], [9.925, 0.229, 22.152], [7.134, 0.537, 16.824], [8.45, 3.727, 20.76], [4.17, 4.18, 17.752], [6.729, 7.057, 16.658], [4.671, 0.231, 22.15], [5.923, 0.23, 20.565], [8.453, 0.228, 20.764], [3.496, 2.346, 16.734], [5.924, 7.229, 20.563], [4.671, 7.233, 22.147], [4.674, 3.732, 22.152], [0.779, 0.369, 18.393], [7.173, 9.009, 18.946], [3.582, 5.842, 15.078], [2.088, 5.485, 21.044], [10.819, 3.851, 14.897], [6.837, 5.543, 18.865], [7.338, 5.479, 21.049], [8.452, 7.232, 20.762], [5.923, 3.731, 20.567], [11.175, 0.231, 20.564], [1.511, 8.957, 18.878], [11.22, 5.484, 22.517], [2.894, 5.232, 13.245], [1.865, 3.792, 16.493], [7.49, 3.717, 17.121], [3.201, 7.236, 20.756], [3.203, 0.235, 20.759], [4.091, 6.925, 17.802], [7.337, 1.977, 21.05], [8.572, 1.834, 17.4], [2.085, 8.985, 21.045], [1.991, 2.069, 18.757], [6.015, 0.182, 18.429], [11.216, 8.985, 22.52], [2.088, 1.984, 21.047], [3.526, 1.984, 22.576], [8.712, 6.024, 13.003], [1.48, 5.861, 11.928], [9.23, 7.459, 17.58], [4.343, 3.768, 13.246], [5.962, 8.98, 22.518], [9.925, 3.729, 22.148], [5.968, 1.98, 22.524], [5.97, 5.484, 22.523], [8.773, 8.981, 22.583], [3.202, 3.734, 20.76], [1.794, 5.371, 18.862], [11.097, 3.612, 18.38], [11.174, 3.73, 20.562], [2.933, 5.619, 16.956], [4.92, 9.74, 12.376], [10.025, 2.954, 16.508], [3.5, 1.213, 15.045], [4.588, 7.62, 14.816], [8.312, 9.063, 15.962], [10.897, 9.348, 12.994], [5.672, 6.78, 9.884], [2.995, 8.658, 17.484], [6.545, 9.351, 14.296], [1.703, 10.144, 14.088], [1.573, 7.137, 16.901], [9.789, 5.168, 18.389], [7.973, 7.612, 11.724], [7.644, 4.327, 11.374], [10.625, 2.588, 12.138], [3.288, 1.313, 12.368]]}, "run_times": ["melt and quench of 2 cells with the learned potential PET-MAD, 64 runs (160 atoms): 2,382 to 5,599 s each on 4 vCPUs (AMD EPYC, Intel Xeon).", "r²SCAN relaxation, 128 runs (160 atoms): 110 to 929 s each on 16 vCPUs (AMD EPYC, Intel Xeon).", "HSE06 single point, 4 runs (160 atoms): 426 to 671 s each on 16 vCPUs (AMD EPYC)."]}